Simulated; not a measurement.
{"formula": "BaPaO3", "space_group": "Pm-3m", "property": "dielectric response", "method": {"name": "PBEsol+U (U = 4 eV on Pa) perturbation theory, at 0 K, in its magnetic order", "program": "dft", "known_error": "In our tests of PBEsol on magnetic insulators, nearly all with a U, the electronic permittivity was typically 17% above the measured one (17 crystals, whose mean errors ran from 5 to 40%), and the static one typically 15% off, mostly too high, and at worst by about 43% (19, many measured at room temperature)."}, "notes": ["The indices and the reflectance, at normal incidence, hold well below the gap and above the vibrations, and the polarisability is by Clausius and Mossotti's relation.", "Tensors have x along a and y in the plane of a and b, and a Born tensor is that of the atom at its site's listed position, with a row for each direction of the field.", "The listed frequencies are harmonic, at Γ and transverse, with each degenerate set given once, and a negative one is imaginary. Stability away from Γ wasn't calculated.", "The remaining notes are on the crystal's structure and ground state.", "A real form can lie above another if it is made at high pressure or temperature. DFT can also misrank two forms, as r²SCAN puts rutile above anatase, and hcp Co above bcc.", "Few compounds of Pa have been made, so a missing competing phase is likelier than usual.", "A partly filled 5f shell has several states in r²SCAN, and a calculation can end in one that is up to 0.1 eV per atom above the lowest, with another gap and another ranking of the magnetic orders.", "r²SCAN puts the filled 5f levels of protactinium too high and the empty ones too low, so the real gap may be much wider than r²SCAN's, as it was by 1.5 to 2 eV in our tests of three dioxides.", "The ground state's two gaps alone don't show whether spin–orbit coupling has inverted the bands.", "With spin–orbit coupling a gap in r²SCAN is usually too narrow, unless the bands are inverted, so it needn't be nearer the real one than the gap without.", "r²SCAN can choose the wrong magnetic order, or give one to a crystal that really has none."], "caution": "Some of these results are doubtful; see the notes after them.", "structure": {"cell": {"a": 4.49}, "sites": [["Ba", "1a", 0, 0, 0], ["Pa", "1b", 0.5, 0.5, 0.5], ["O", "3c", 0, 0.5, 0.5]], "relaxed_in": "r²SCAN", "starting_structure": "a calculated one from the Materials Project"}, "values": {"static_permittivity": null, "electronic_permittivity": 4.57, "ionic_permittivity": null, "refractive_index": 2.14, "principal_refractive_indices": [2.138, 2.138, 2.138], "birefringence": 0.0, "reflectance_below_the_gap": 0.132, "electronic_polarisability_Å3_per_formula_unit": 11.8, "static_permittivity_tensor": null, "electronic_permittivity_tensor": [[4.57, 0, 0], [0, 4.57, 0], [0, 0, 4.57]], "born_charges_e": [{"site": "Ba", "mean": 2.81}, {"site": "Pa", "mean": 4.97}, {"site": "O", "mean": -2.59, "tensor": [[-4.69, 0, 0], [0, -1.54, 0], [0, 0, -1.54]]}], "infrared_active_frequencies_cm-1": [-105, 140, 485], "permittivity_that_each_adds": null, "other_optical_frequencies_cm-1": [42], "highest_polar_longitudinal_frequency_cm-1": 646}, "ground_state": {"method": "r²SCAN", "program": "dft", "energy_above_hull_meV_per_atom": 57, "magnetic_order": "antiferromagnetic"}, "notes_on_the_results": {"notes": ["In r²SCAN the gap is under 0.3 eV, so the crystal was relaxed again in PBEsol+U, with a U of 4 eV on Pa. These results are for that crystal, and the structure that is given is the one from which it began. The new cell is 0.5% larger, and its gap on the k-mesh is 1.95 eV.", "The static permittivity is too unsure to count as a result. A vibration at Γ is imaginary, at 105i cm⁻¹, so in PBEsol+U the crystal would distort, unless zero-point motion or heat holds it. The ions' response holds only at a minimum. Moving the atoms along the vibration at 105i cm⁻¹ would lower the space group to P4mm, R3m or Amm2, or further, depending on how its components are combined. From the electrons and the real vibrations alone, the static permittivity would be 10.9. That leaves out a polar vibration that came out imaginary or at zero, so a real crystal's value may be far higher for a field along that vibration's dipole.", "The lowest optical vibration's kinetic energy is 57% O and 40% Ba, and the highest one's 96% O.", "Spin–orbit coupling may invert the bands, and these values, which leave it out, could then be far off.", "The structure's symmetry forbids piezoelectricity.", "The remaining notes are on the crystal's structure and ground state.", "The crystal lies 57 meV per atom above another structure of this formula, one built by analogy with a form of BaUO₃, in space group Pnma.", "The ground state's moments on protactinium are the spins alone, without the orbital moments that spin–orbit coupling brings. The real moments on protactinium, and their order, may be quite different, or they may vanish."]}, "run_times": {"this_property": ["PBEsol+U single point, 5 runs (10 atoms, spin-polarised): from 6 s (4×4×4 k-mesh) to 13 s (6×6×6 k-mesh) on 4 vCPUs (AMD EPYC), summing to 38 s.", "PBEsol+U search for the lowest filling of the orbitals, 2 runs (10 atoms, 16 k-points, spin-polarised, light settings): 5 s each on 4 vCPUs (AMD EPYC).", "PBEsol+U relaxation (10 atoms, 4×4×4 k-mesh, spin-polarised, 4 steps): 16 s on 4 vCPUs (AMD EPYC).", "PBEsol+U single point with band energies, 2 runs (10 atoms, 6×6×6 k-mesh, spin-polarised): 13 s (bands at 15 k-points) and 15 s (bands at 33 k-points) on 4 vCPUs (AMD EPYC).", "PBEsol+U DFPT Γ-point phonons, permittivity and Born charges with their ground state (10 atoms, 5×5×5 k-mesh, 6×6×6 k-mesh for the field's response in a reduced basis, 10×10×10 k-mesh for the sum of the electric susceptibility, spin-polarised): 2.1 min on 16 vCPUs (AMD EPYC).", "Together these used 39 vCPU-minutes."]}}